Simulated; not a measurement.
{"material": "amorphous B₀.₆Al₀.₄O₁.₅ on Si", "family": "amorphous insulators on silicon, germanium and other cubic channels", "design": {"channel": "Si", "host": "B", "guest": "Al", "share": 0.4, "nitrogen": 0}, "what": "one periodic stack of amorphous B₀.₆Al₀.₄O₁.₅ and Si(001), with two interfaces", "formula": "Al23B35O103Si88", "method": "A stack is periodic, with two abrupt interfaces on Si(001), and has no native oxide, interlayer, hydrogen or fixed charge. The insulator has just enough extra anions to take the electrons of the faces' cut bonds. The insulator was melted and quenched between the faces by the learned potential PET-MAD, with every mass set to 25 u, under restraints that keep the channel whole, its back bonds free of anions, the anions apart and the film unpolarised. Then r²SCAN relaxed it for up to about eight steps at one k-point, with the channel's inner planes held, and lined up the two sides by the potentials at their atoms. The insulator's edges are medians over 6 cells of the glass alone, which PET-MAD quenched and r²SCAN relaxed. They are from PBE0 with 1/ε∞ of exact exchange, in one snapshot of PET-MAD's zero-point and 300 K vibrations. The channel's edges are HSE06's at r²SCAN's lattice, with the valence edge raised as spin–orbit coupling raises r²SCAN's. The code is our DFT code, but for the channel's lattice and spin–orbit shift and the glass's ε∞, which are VASP's.", "check_against_measurements": {"summary": "This method failed its check, against internal photoemission from one group on 12 channels and photoemission from seven groups on silicon. Between channels, a change in the insulator's conduction edge over the channel's valence edge was 0.68 eV off (root mean square), where 0.5 was allowed and predicting no change gives 0.70. A change of insulator was 0.69 eV off for electrons, against 0.64, and 0.87 for holes, against 0.92. Without silica, both were about twice as far off as predicting no change. Against internal photoemission, the conduction edges of insulators other than silica lay 0.5 eV too low on silicon, on average, and 0.5 eV too high on germanium. Barriers for holes were 0.7 eV too high on average, and Al₂O₃'s and HfO₂'s on silicon 0.9 to 2.3 eV too high. Nine of the alloy channels weren't compared, SiGe among them. The channel's gap, which the barrier for electrons subtracts, is unchecked, as are the density, the permittivity and the bonds.", "properties": {}}, "caveats": ["The potential feels no long-range field, and it sets where the ions near the interface end up, and so the interface's dipole. Melting eight pairs again in r²SCAN moved their mean barriers by up to 0.7 eV, and the standard errors leave that out.", "A stack has a gap if r²SCAN gives it over 0.3 eV at its one k-point. The others are averaged in, and the mean is unsound if they are the majority.", "By our own rule, a cell is partly crystallised if its cations' strongest Bragg peak is over half a perfect crystal's. Glassy ones have 0.15 to 0.4 of it, and some lie between.", "The hybrid's gaps of these glasses can miss those of real films by about 2 eV either way. Silica's is 9.9 eV against a measured 8.9 (Afanas'ev and Stesmans, 2000)."], "this_stack": {"electron_barrier_ev": 1.073, "hole_barrier_ev": 6.63, "r2scan_gap_at_one_k_point_ev": 0.519}, "mean_of_all_stacks": {"electron_barrier_ev": 2.439, "hole_barrier_ev": 5.264, "percent_with_a_gap": 90.0}, "partly_crystallised": false, "strongest_bragg_peak_of_the_cations": 0.161, "mean_atom_of_the_channel_faces": {"bonds_to_insulator_anions": 2.0, "bonds_to_insulator_cations": 0.0, "bonds_along_the_face": 0.0, "share_with_under_four_bonds": 0.0}, "largest_force_left_ev_angstrom": 0.133, "quench_ps": 13.8, "structure_from_learned_potential": {"lattice_angstrom": [[10.88, 0.0, 0.0], [0.0, 10.88, 0.0], [0.0, 0.0, 33.129]], "sites_fractional": [["Si", 0.9625, 0.9765, 0.4128], ["Si", 0.2692, 0.2847, 0.4138], ["Si", 0.971, 0.4704, 0.4111], ["Si", 0.2676, 0.7683, 0.4123], ["Si", 0.4758, 0.9755, 0.4139], ["Si", 0.763, 0.263, 0.4116], ["Si", 0.4813, 0.4826, 0.4103], ["Si", 0.7592, 0.7691, 0.4071], ["Si", 0.1225, 0.3759, 0.3701], ["Si", 0.3708, 0.1276, 0.3747], ["Si", 0.1188, 0.8754, 0.3732], ["Si", 0.3722, 0.626, 0.3704], ["Si", 0.623, 0.3723, 0.37], ["Si", 0.8702, 0.1233, 0.37], ["Si", 0.6197, 0.8812, 0.3688], ["Si", 0.8713, 0.6208, 0.3703], ["Si", 0.0005, 0.2464, 0.3293], ["Si", 0.2462, 0.0017, 0.3313], ["Si", 0.0002, 0.7477, 0.3299], ["Si", 0.2477, 0.5012, 0.3289], ["Si", 0.4974, 0.2458, 0.33], ["Si", 0.7475, 0.0017, 0.328], ["Si", 0.4989, 0.7489, 0.3288], ["Si", 0.7465, 0.4987, 0.3285], ["Si", 0.125, 0.125, 0.2873], ["Si", 0.375, 0.375, 0.2873], ["Si", 0.125, 0.625, 0.2873], ["Si", 0.375, 0.875, 0.2873], ["Si", 0.625, 0.125, 0.2873], ["Si", 0.875, 0.375, 0.2873], ["Si", 0.625, 0.625, 0.2873], ["Si", 0.875, 0.875, 0.2873], ["Si", 0.0, 0.0, 0.2463], ["Si", 0.25, 0.25, 0.2463], ["Si", 0.0, 0.5, 0.2463], ["Si", 0.25, 0.75, 0.2463], ["Si", 0.5, 0.0, 0.2463], ["Si", 0.75, 0.25, 0.2463], ["Si", 0.5, 0.5, 0.2463], ["Si", 0.75, 0.75, 0.2463], ["Si", 0.125, 0.375, 0.2052], ["Si", 0.375, 0.125, 0.2052], ["Si", 0.125, 0.875, 0.2052], ["Si", 0.375, 0.625, 0.2052], ["Si", 0.625, 0.375, 0.2052], ["Si", 0.875, 0.125, 0.2052], ["Si", 0.625, 0.875, 0.2052], ["Si", 0.875, 0.625, 0.2052], ["Si", 0.0, 0.25, 0.1642], ["Si", 0.25, 0.0, 0.1642], ["Si", 0.0, 0.75, 0.1642], ["Si", 0.25, 0.5, 0.1642], ["Si", 0.5, 0.25, 0.1642], ["Si", 0.75, 0.0, 0.1642], ["Si", 0.5, 0.75, 0.1642], ["Si", 0.75, 0.5, 0.1642], ["Si", 0.125, 0.125, 0.1231], ["Si", 0.375, 0.375, 0.1231], ["Si", 0.125, 0.625, 0.1231], ["Si", 0.375, 0.875, 0.1231], ["Si", 0.625, 0.125, 0.1231], ["Si", 0.875, 0.375, 0.1231], ["Si", 0.625, 0.625, 0.1231], ["Si", 0.875, 0.875, 0.1231], ["Si", 0.0002, 0.9956, 0.08], ["Si", 0.2534, 0.2501, 0.0852], ["Si", 0.997, 0.5006, 0.0824], ["Si", 0.2511, 0.7521, 0.0811], ["Si", 0.5007, 0.9967, 0.083], ["Si", 0.7546, 0.2502, 0.0809], ["Si", 0.503, 0.4979, 0.0816], ["Si", 0.7507, 0.7533, 0.0811], ["Si", 0.1312, 0.3741, 0.046], ["Si", 0.3771, 0.1274, 0.0453], ["Si", 0.1325, 0.8774, 0.037], ["Si", 0.3787, 0.6252, 0.0416], ["Si", 0.6366, 0.3825, 0.0395], ["Si", 0.8747, 0.1212, 0.0384], ["Si", 0.6218, 0.8764, 0.0399], ["Si", 0.8764, 0.6278, 0.0401], ["Si", 0.0343, 0.2294, 0.006], ["Si", 0.2456, 0.0301, 0.9994], ["Si", 0.0278, 0.722, 0.9996], ["Si", 0.2337, 0.5148, 0.0039], ["Si", 0.5156, 0.2388, 0.006], ["Si", 0.7153, 0.0277, 0.9986], ["Si", 0.5156, 0.7314, 0.9989], ["Si", 0.735, 0.5322, 0.9954], ["Al", 0.6877, 0.1834, 0.5028], ["O", 0.1248, 0.1822, 0.6994], ["B", 0.0471, 0.561, 0.7003], ["B", 0.6247, 0.0175, 0.7296], ["O", 0.4241, 0.7864, 0.7441], ["Al", 0.4514, 0.6493, 0.7766], ["O", 0.0566, 0.045, 0.7532], ["O", 0.408, 0.3164, 0.5424], ["B", 0.7316, 0.8668, 0.5982], ["Al", 0.2396, 0.1001, 0.6728], ["O", 0.0604, 0.8122, 0.8901], ["Al", 0.7087, 0.3837, 0.6491], ["B", 0.9937, 0.7363, 0.9148], ["O", 0.5248, 0.0163, 0.4582], ["Al", 0.2106, 0.5058, 0.8119], ["O", 0.636, 0.8795, 0.8298], ["O", 0.7439, 0.0596, 0.7206], ["O", 0.925, 0.1826, 0.7204], ["O", 0.7524, 0.0485, 0.5213], ["O", 0.6771, 0.7132, 0.4437], ["B", 0.0419, 0.1273, 0.7242], ["O", 0.4297, 0.648, 0.6265], ["O", 0.092, 0.7986, 0.6227], ["O", 0.1334, 0.2196, 0.8221], ["B", 0.0515, 0.689, 0.6368], ["O", 0.8728, 0.3613, 0.4226], ["Al", 0.9064, 0.5147, 0.5832], ["O", 0.751, 0.5375, 0.4764], ["B", 0.5054, 0.1913, 0.6604], ["Al", 0.6742, 0.6787, 0.6608], ["O", 0.5362, 0.0741, 0.6524], ["O", 0.5038, 0.604, 0.563], ["O", 0.9426, 0.6388, 0.8915], ["O", 0.6071, 0.8986, 0.7214], ["B", 0.7091, 0.6334, 0.738], ["O", 0.7917, 0.5038, 0.9517], ["O", 0.1699, 0.003, 0.828], ["O", 0.8395, 0.3762, 0.6116], ["O", 0.4755, 0.7157, 0.8258], ["O", 0.642, 0.3746, 0.8101], ["B", 0.8095, 0.15, 0.7351], ["Al", 0.8575, 0.4976, 0.9043], ["B", 0.6598, 0.5944, 0.4574], ["Al", 0.1979, 0.0079, 0.7728], ["O", 0.1913, 0.9843, 0.6441], ["O", 0.8049, 0.0552, 0.8064], ["O", 0.6129, 0.1351, 0.9892], ["O", 0.3291, 0.8822, 0.8857], ["B", 0.2186, 0.2554, 0.7937], ["B", 0.4053, 0.5965, 0.5881], ["O", 0.2852, 0.459, 0.9615], ["Al", 0.7898, 0.4529, 0.5177], ["B", 0.3676, 0.3773, 0.9462], ["B", 0.4174, 0.72, 0.6583], ["O", 0.2057, 0.2462, 0.4569], ["Al", 0.7911, 0.9211, 0.8361], ["O", 0.5005, 0.9158, 0.6044], ["O", 0.0354, 0.4451, 0.6866], ["O", 0.7031, 0.964, 0.6235], ["O", 0.9456, 0.2155, 0.6426], ["B", 0.4873, 0.0257, 0.4976], ["O", 0.8872, 0.8015, 0.8273], ["O", 0.6227, 0.63, 0.989], ["O", 0.0751, 0.6613, 0.6775], ["O", 0.7498, 0.4554, 0.8671], ["O", 0.1203, 0.8771, 0.4834], ["O", 0.302, 0.5346, 0.581], ["B", 0.0038, 0.5134, 0.7733], ["Al", 0.9995, 0.7008, 0.8419], ["Al", 0.8636, 0.1409, 0.8817], ["O", 0.3825, 0.3628, 0.9061], ["B", 0.8281, 0.9618, 0.5343], ["B", 0.1003, 0.1093, 0.8388], ["O", 0.3881, 0.1217, 0.5738], ["O", 0.9546, 0.469, 0.5338], ["O", 0.2873, 0.1595, 0.7747], ["O", 0.5476, 0.5391, 0.4502], ["O", 0.7416, 0.5397, 0.7612], ["Al", 0.0732, 0.5263, 0.5016], ["O", 0.8653, 0.2015, 0.9288], ["O", 0.5304, 0.7326, 0.6819], ["O", 0.2537, 0.8834, 0.5837], ["O", 0.7849, 0.2444, 0.8413], ["B", 0.3657, 0.4143, 0.8692], ["O", 0.9938, 0.0307, 0.4575], ["O", 0.2313, 0.3725, 0.7835], ["Al", 0.2968, 0.8417, 0.7172], ["O", 0.2762, 0.6369, 0.7833], ["O", 0.7709, 0.2313, 0.767], ["B", 0.0765, 0.2558, 0.5581], ["O", 0.7715, 0.0021, 0.8841], ["O", 0.439, 0.306, 0.9706], ["B", 0.0189, 0.9499, 0.4889], ["Al", 0.19, 0.8753, 0.8649], ["B", 0.783, 0.1741, 0.8053], ["O", 0.9784, 0.6116, 0.6151], ["O", 0.3768, 0.384, 0.4255], ["O", 0.5763, 0.2907, 0.6557], ["O", 0.6988, 0.7479, 0.613], ["O", 0.602, 0.6955, 0.7506], ["O", 0.3151, 0.7747, 0.6717], ["B", 0.435, 0.1974, 0.5456], ["B", 0.7227, 0.3675, 0.8417], ["O", 0.1556, 0.7579, 0.827], ["Al", 0.7971, 0.3985, 0.7496], ["Al", 0.3945, 0.134, 0.7336], ["O", 0.108, 0.6758, 0.5139], ["B", 0.181, 0.8868, 0.6162], ["O", 0.0464, 0.5556, 0.8125], ["B", 0.5429, 0.788, 0.7241], ["O", 0.567, 0.9658, 0.9121], ["Al", 0.3856, 0.9601, 0.5698], ["O", 0.4571, 0.782, 0.9582], ["O", 0.0293, 0.5167, 0.4522], ["O", 0.7487, 0.9709, 0.9542], ["B", 0.555, 0.7983, 0.8292], ["B", 0.6866, 0.9779, 0.918], ["O", 0.1346, 0.1287, 0.989], ["Al", 0.2779, 0.3977, 0.5563], ["O", 0.2227, 0.7086, 0.4547], ["O", 0.7651, 0.5553, 0.5604], ["O", 0.1964, 0.4126, 0.5069], ["O", 0.274, 0.4921, 0.859], ["O", 0.6598, 0.534, 0.6366], ["O", 0.3722, 0.8712, 0.4223], ["O", 0.1059, 0.2172, 0.519], ["O", 0.2934, 0.0055, 0.721], ["O", 0.863, 0.8663, 0.4236], ["O", 0.4531, 0.3718, 0.842], ["O", 0.9733, 0.7539, 0.9543], ["B", 0.9424, 0.2999, 0.9331], ["O", 0.4781, 0.4945, 0.7824], ["O", 0.7044, 0.203, 0.4508], ["B", 0.5783, 0.9856, 0.6253], ["O", 0.0401, 0.5864, 0.7422], ["O", 0.1579, 0.3182, 0.581], ["O", 0.7898, 0.8733, 0.5632], ["O", 0.3834, 0.1943, 0.6827], ["O", 0.9633, 0.3796, 0.9025], ["O", 0.9469, 0.9391, 0.522], ["O", 0.7259, 0.3149, 0.5273], ["O", 0.4306, 0.9409, 0.5192], ["O", 0.13, 0.6158, 0.9904], ["O", 0.996, 0.3212, 0.9696], ["Al", 0.6427, 0.6099, 0.5863], ["Al", 0.9552, 0.3113, 0.6837], ["B", 0.5206, 0.4192, 0.8111], ["O", 0.5413, 0.0969, 0.7459], ["B", 0.1493, 0.7542, 0.4858], ["B", 0.9161, 0.2687, 0.6077], ["O", 0.9434, 0.4059, 0.7704], ["O", 0.9589, 0.2317, 0.5713], ["O", 0.5193, 0.1447, 0.5148], ["O", 0.7954, 0.3658, 0.6962], ["Al", 0.4192, 0.909, 0.9281], ["O", 0.3242, 0.9963, 0.9603], ["B", 0.2107, 0.7429, 0.7903], ["O", 0.7633, 0.668, 0.703], ["O", 0.0051, 0.0954, 0.8634], ["O", 0.2064, 0.8394, 0.7635], ["B", 0.1695, 0.2908, 0.4932]]}, "structure_after_r2scan": {"lattice_angstrom": [[10.88, 0.0, 0.0], [0.0, 10.88, 0.0], [0.0, 0.0, 33.129]], "sites_fractional": [["Si", 0.9611, 0.9743, 0.4102], ["Si", 0.2673, 0.2848, 0.4127], ["Si", 0.9685, 0.4703, 0.4097], ["Si", 0.2665, 0.7683, 0.4104], ["Si", 0.4737, 0.9752, 0.413], ["Si", 0.7598, 0.265, 0.4088], ["Si", 0.48, 0.4809, 0.409], ["Si", 0.7574, 0.7691, 0.4052], ["Si", 0.1212, 0.3764, 0.3698], ["Si", 0.3695, 0.1275, 0.3747], ["Si", 0.118, 0.8746, 0.372], ["Si", 0.372, 0.6253, 0.3701], ["Si", 0.6206, 0.3735, 0.3684], ["Si", 0.8689, 0.1236, 0.3693], ["Si", 0.6183, 0.8826, 0.3683], ["Si", 0.8701, 0.6209, 0.3697], ["Si", 0.0002, 0.2464, 0.3287], ["Si", 0.2465, 0.0013, 0.3307], ["Si", 0.9992, 0.7468, 0.3292], ["Si", 0.2477, 0.5006, 0.3285], ["Si", 0.4958, 0.2449, 0.3293], ["Si", 0.7472, 0.0014, 0.3273], ["Si", 0.4985, 0.7487, 0.3284], ["Si", 0.7463, 0.4987, 0.3278], ["Si", 0.125, 0.125, 0.2873], ["Si", 0.375, 0.375, 0.2873], ["Si", 0.125, 0.625, 0.2873], ["Si", 0.375, 0.875, 0.2873], ["Si", 0.625, 0.125, 0.2873], ["Si", 0.875, 0.375, 0.2873], ["Si", 0.625, 0.625, 0.2873], ["Si", 0.875, 0.875, 0.2873], ["Si", 0.0, 0.0, 0.2463], ["Si", 0.25, 0.25, 0.2463], ["Si", 0.0, 0.5, 0.2463], ["Si", 0.25, 0.75, 0.2463], ["Si", 0.5, 0.0, 0.2463], ["Si", 0.75, 0.25, 0.2463], ["Si", 0.5, 0.5, 0.2463], ["Si", 0.75, 0.75, 0.2463], ["Si", 0.125, 0.375, 0.2052], ["Si", 0.375, 0.125, 0.2052], ["Si", 0.125, 0.875, 0.2052], ["Si", 0.375, 0.625, 0.2052], ["Si", 0.625, 0.375, 0.2052], ["Si", 0.875, 0.125, 0.2052], ["Si", 0.625, 0.875, 0.2052], ["Si", 0.875, 0.625, 0.2052], ["Si", 0.0, 0.25, 0.1642], ["Si", 0.25, 0.0, 0.1642], ["Si", 0.0, 0.75, 0.1642], ["Si", 0.25, 0.5, 0.1642], ["Si", 0.5, 0.25, 0.1642], ["Si", 0.75, 0.0, 0.1642], ["Si", 0.5, 0.75, 0.1642], ["Si", 0.75, 0.5, 0.1642], ["Si", 0.125, 0.125, 0.1231], ["Si", 0.375, 0.375, 0.1231], ["Si", 0.125, 0.625, 0.1231], ["Si", 0.375, 0.875, 0.1231], ["Si", 0.625, 0.125, 0.1231], ["Si", 0.875, 0.375, 0.1231], ["Si", 0.625, 0.625, 0.1231], ["Si", 0.875, 0.875, 0.1231], ["Si", 0.0012, 0.995, 0.0798], ["Si", 0.2553, 0.2485, 0.0848], ["Si", 0.9991, 0.4988, 0.0822], ["Si", 0.2524, 0.7507, 0.0811], ["Si", 0.5014, 0.9959, 0.0827], ["Si", 0.7544, 0.2502, 0.0806], ["Si", 0.5034, 0.4974, 0.0815], ["Si", 0.7523, 0.7516, 0.0809], ["Si", 0.1345, 0.3736, 0.0452], ["Si", 0.3777, 0.1253, 0.044], ["Si", 0.1345, 0.876, 0.0367], ["Si", 0.3803, 0.6249, 0.041], ["Si", 0.6351, 0.3813, 0.0387], ["Si", 0.8766, 0.1222, 0.0379], ["Si", 0.6232, 0.8743, 0.0394], ["Si", 0.878, 0.6251, 0.0393], ["Si", 0.0387, 0.2275, 0.0057], ["Si", 0.2463, 0.0274, 0.9982], ["Si", 0.0332, 0.7182, 0.0004], ["Si", 0.2377, 0.5135, 0.003], ["Si", 0.5168, 0.2356, 0.0051], ["Si", 0.717, 0.027, 0.9993], ["Si", 0.5184, 0.7294, 0.9983], ["Si", 0.7349, 0.5303, 0.9954], ["Al", 0.6832, 0.1872, 0.4993], ["O", 0.1282, 0.1788, 0.6978], ["B", 0.0429, 0.5568, 0.7017], ["B", 0.6259, 0.024, 0.7263], ["O", 0.4236, 0.7886, 0.7403], ["Al", 0.4569, 0.654, 0.7725], ["O", 0.0582, 0.0457, 0.752], ["O", 0.4061, 0.3176, 0.5427], ["B", 0.7219, 0.8671, 0.5911], ["Al", 0.2382, 0.0959, 0.6708], ["O", 0.0719, 0.8025, 0.8891], ["Al", 0.7006, 0.3924, 0.6505], ["B", 0.0018, 0.7325, 0.9157], ["O", 0.5199, 0.0146, 0.4586], ["Al", 0.2193, 0.5052, 0.8109], ["O", 0.6441, 0.8733, 0.8287], ["O", 0.7475, 0.0616, 0.7192], ["O", 0.9279, 0.1873, 0.7208], ["O", 0.7493, 0.0513, 0.5166], ["O", 0.6726, 0.7125, 0.4413], ["B", 0.0449, 0.1298, 0.7232], ["O", 0.4326, 0.6578, 0.6212], ["O", 0.0891, 0.7913, 0.6226], ["O", 0.1385, 0.2158, 0.8219], ["B", 0.0446, 0.6849, 0.6377], ["O", 0.8688, 0.3626, 0.4215], ["Al", 0.9011, 0.515, 0.5825], ["O", 0.753, 0.5431, 0.4758], ["B", 0.5057, 0.2014, 0.6591], ["Al", 0.6729, 0.69, 0.6559], ["O", 0.562, 0.0957, 0.6495], ["O", 0.4979, 0.5886, 0.5596], ["O", 0.9488, 0.6358, 0.8922], ["O", 0.6, 0.9087, 0.7152], ["B", 0.719, 0.6543, 0.7325], ["O", 0.7925, 0.498, 0.9513], ["O", 0.1723, 0.9988, 0.8272], ["O", 0.8343, 0.3793, 0.6136], ["O", 0.4769, 0.7188, 0.8216], ["O", 0.6733, 0.3945, 0.8024], ["B", 0.8125, 0.151, 0.7352], ["Al", 0.8647, 0.4949, 0.9056], ["B", 0.6595, 0.5944, 0.4558], ["Al", 0.1971, 0.0043, 0.7722], ["O", 0.1849, 0.9769, 0.6445], ["O", 0.8089, 0.051, 0.8061], ["O", 0.6143, 0.1324, 0.9875], ["O", 0.3423, 0.8803, 0.883], ["B", 0.2236, 0.2517, 0.7937], ["B", 0.401, 0.5926, 0.5853], ["O", 0.2965, 0.458, 0.9609], ["Al", 0.7905, 0.4528, 0.5156], ["B", 0.3824, 0.3813, 0.9454], ["B", 0.4156, 0.7231, 0.6544], ["O", 0.2023, 0.2465, 0.4565], ["Al", 0.7987, 0.9176, 0.8367], ["O", 0.4834, 0.9274, 0.6106], ["O", 0.0259, 0.4417, 0.688], ["O", 0.6978, 0.9653, 0.6162], ["O", 0.9311, 0.2135, 0.6441], ["B", 0.4877, 0.0233, 0.4981], ["O", 0.8971, 0.7996, 0.8271], ["O", 0.6249, 0.6288, 0.9857], ["O", 0.07, 0.6571, 0.6785], ["O", 0.7653, 0.4581, 0.8643], ["O", 0.1212, 0.8779, 0.4829], ["O", 0.2954, 0.5326, 0.5816], ["B", 0.0026, 0.5118, 0.7758], ["Al", 0.0086, 0.7002, 0.8438], ["Al", 0.8666, 0.1367, 0.8827], ["O", 0.4127, 0.3866, 0.905], ["B", 0.8231, 0.9627, 0.5289], ["B", 0.1026, 0.1054, 0.8382], ["O", 0.3825, 0.1228, 0.573], ["O", 0.954, 0.4714, 0.5338], ["O", 0.2898, 0.1555, 0.7737], ["O", 0.5505, 0.5332, 0.449], ["O", 0.7612, 0.5643, 0.7551], ["Al", 0.0717, 0.5282, 0.5003], ["O", 0.8697, 0.2008, 0.9286], ["O", 0.5281, 0.7383, 0.6777], ["O", 0.2482, 0.8823, 0.5833], ["O", 0.7848, 0.2432, 0.8402], ["B", 0.3988, 0.4351, 0.8683], ["O", 0.9941, 0.0291, 0.4551], ["O", 0.2387, 0.3689, 0.7837], ["Al", 0.2921, 0.8392, 0.7143], ["O", 0.2814, 0.6346, 0.7798], ["O", 0.7732, 0.2266, 0.7672], ["B", 0.07, 0.2586, 0.5576], ["O", 0.7752, 0.9992, 0.8837], ["O", 0.4445, 0.2951, 0.9665], ["B", 0.0187, 0.9499, 0.4866], ["Al", 0.2004, 0.8708, 0.8648], ["B", 0.7863, 0.1695, 0.805], ["O", 0.9677, 0.6103, 0.6166], ["O", 0.3752, 0.3833, 0.425], ["O", 0.5617, 0.3103, 0.6564], ["O", 0.6869, 0.7504, 0.6068], ["O", 0.6064, 0.7071, 0.7456], ["O", 0.3104, 0.7663, 0.6696], ["B", 0.4324, 0.1979, 0.545], ["B", 0.7423, 0.3714, 0.8388], ["O", 0.1659, 0.755, 0.8256], ["Al", 0.7825, 0.4083, 0.7546], ["Al", 0.3937, 0.1314, 0.7318], ["O", 0.1098, 0.6763, 0.5133], ["B", 0.1765, 0.8814, 0.6159], ["O", 0.0557, 0.5535, 0.8137], ["B", 0.5416, 0.7952, 0.7195], ["O", 0.5705, 0.9636, 0.9112], ["Al", 0.3806, 0.9613, 0.5705], ["O", 0.4593, 0.7791, 0.957], ["O", 0.0248, 0.5137, 0.4519], ["O", 0.7524, 0.9713, 0.9539], ["B", 0.5579, 0.7986, 0.8286], ["B", 0.6889, 0.976, 0.9187], ["O", 0.1357, 0.1262, 0.9869], ["Al", 0.2734, 0.3971, 0.5551], ["O", 0.2198, 0.7082, 0.453], ["O", 0.7605, 0.5509, 0.5594], ["O", 0.1935, 0.4126, 0.5062], ["O", 0.301, 0.4985, 0.8544], ["O", 0.6572, 0.5411, 0.6355], ["O", 0.3706, 0.8704, 0.4218], ["O", 0.0944, 0.222, 0.5181], ["O", 0.2943, 0.0026, 0.7193], ["O", 0.8617, 0.865, 0.4224], ["O", 0.5002, 0.4068, 0.8429], ["O", 0.9801, 0.756, 0.9541], ["B", 0.9492, 0.2979, 0.9327], ["O", 0.4964, 0.4998, 0.7765], ["O", 0.6955, 0.2077, 0.4479], ["B", 0.5771, 0.9947, 0.6242], ["O", 0.0439, 0.5796, 0.7437], ["O", 0.1544, 0.3174, 0.5803], ["O", 0.777, 0.8703, 0.5558], ["O", 0.3836, 0.1864, 0.68], ["O", 0.9683, 0.3757, 0.901], ["O", 0.9435, 0.9403, 0.5194], ["O", 0.7268, 0.3148, 0.5253], ["O", 0.4371, 0.9382, 0.5216], ["O", 0.1334, 0.6123, 0.987], ["O", 0.006, 0.3196, 0.9681], ["Al", 0.6353, 0.6059, 0.5832], ["Al", 0.9353, 0.3162, 0.6839], ["B", 0.5485, 0.4392, 0.8072], ["O", 0.5438, 0.1041, 0.7429], ["B", 0.1495, 0.7544, 0.4845], ["B", 0.9082, 0.2688, 0.6089], ["O", 0.9313, 0.4116, 0.7751], ["O", 0.9537, 0.2353, 0.5728], ["O", 0.5161, 0.1456, 0.5147], ["O", 0.7807, 0.3683, 0.699], ["Al", 0.4227, 0.9075, 0.9284], ["O", 0.3193, 0.9934, 0.9574], ["B", 0.2153, 0.7396, 0.7883], ["O", 0.7666, 0.6939, 0.6971], ["O", 0.0053, 0.0921, 0.8616], ["O", 0.2053, 0.8359, 0.7612], ["B", 0.1636, 0.2916, 0.4921]]}, "definitions": "The barrier for holes is the channel's valence edge less the insulator's, and that for electrons is the insulator's conduction edge less the channel's. By our own rule, the glass's valence edge passes over one filled level for every 20 anions, which in oxides usually puts it 0.2 to 0.7 eV under the highest, and with nitrogen can put it further. Its conduction edge passes over up to as many empty levels that are spread over fewer than ten atoms.", "run_times": ["r²SCAN and HSE06 on the channel's crystal in our DFT code (8 atoms): 26 s on 16 vCPUs (Intel Xeon).", "melt, quench and vibrations of the glass with PET-MAD, 6 runs (125 atoms): 2,730 to 4,845 s each on 4 vCPUs (AMD EPYC).", "r²SCAN relaxation of the glass in our DFT code, 6 runs (125 atoms): 120 to 436 s each on 16 vCPUs (AMD EPYC, Intel Xeon).", "levels of the glass in our DFT code, once with HSE06 and twice with dielectric-dependent PBE0, 6 runs (125 atoms): 251 to 324 s each on 16 vCPUs (AMD EPYC, Intel Xeon).", "melt and quench of the insulator on the channel with PET-MAD, 10 runs (249 atoms): 759 to 1,491 s each on 16 vCPUs (AMD EPYC, Intel Xeon).", "r²SCAN relaxation of the stack in our DFT code, 10 runs (249 atoms): 103 to 254 s each on 16 vCPUs (AMD EPYC, Intel Xeon)."]}